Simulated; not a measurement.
{"formula": "BaCaIr2N2", "space_group": "P-4m2", "property": "Bader charges", "method": {"name": "r²SCAN, with Bader's analysis of the density", "program": "our DFT code", "known_error": "In our tests on over 100 crystals, our DFT code's and VASP's mean charges of an element differed by 0.01 e in the median, and by about 0.3 e at most, in perchlorates, where our DFT code's match a calculation with all the electrons."}, "notes": ["A Bader charge is not an oxidation state: in a salt it's usually smaller, and in an alloy it also counts how the atoms share the space.", "Our own script averages the atoms' charges, and gives any maximum of the density on a bond between two like atoms of a non-metal or metalloid to those atoms.", "Electrons between the atoms, as in an electride, count as an atom's unless the density has a maximum there.", "The values leave out spin–orbit coupling."], "values": {"mean_charges_e": {"Ba": 1.36, "Ca": 1.48, "Ir": -0.12, "N": -1.3}, "mean_basin_volumes_Å3": {"Ba": 24.2, "Ca": 12.2, "Ir": 25.2, "N": 12.2}}, "structure": {"cell": {"a": 3.75, "c": 7.903}, "sites": [["Ba", "1a", 0, 0, 0], ["Ca", "1d", 0, 0, 0.5], ["Ir", "2f", 0.5, 0.5, 0.2841], ["N", "2g", 0, 0.5, 0.2826]], "relaxed_in": "r²SCAN", "starting_structure": "a calculated one from the Open Quantum Materials Database"}, "ground_state": {"method": "r²SCAN", "program": "our DFT code", "energy_above_hull_meV_per_atom": 7, "magnetic_order": "none"}, "run_times": {"this_property": ["Our DFT code, r²SCAN single point with Bader charges (6 atoms, 784 k-points): 16 s on 4 vCPUs (AMD EPYC)."]}}